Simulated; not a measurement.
{"material": "amorphous La₃₉Si₃₆Al₂₅ oxide", "nominal_atomic_percent": {"Al": 9.33, "La": 14.55, "O": 62.69, "Si": 13.43}, "how_its_cells_were_made": "The learned potential PET-MAD-S 1.6 cooled 6 melts of about 100 atoms (starting temperature 3700 to 4300 K) at 81 to 94 K/ps, with its pressure corrected to DFT's, to 45% of their starting temperature, and then to 300 K in a few ps. VASP, in r²SCAN+rVV10 without spin, then relaxed each glass's atoms and volume at 0 K. Springs kept the hot anions from pairing. So fast a quench leaves more disorder than a real glass has, and the composition may really crystallise or unmix.", "cell": "Number 1 of 6. One cell's values scatter about the glass's.", "atoms_in_the_cell": {"Al": 9, "La": 15, "O": 64, "Si": 14}, "structure": {"method": "A learned potential's quench, last relaxed in r²SCAN+rVV10 by our DFT code.", "cubic_cell_side_angstrom": 11.258, "positions_angstrom": {"Al": [[6.43, 0.95, 2.24], [8.87, 5.69, 8.93], [10.77, 3.05, 9.03], [7.22, 9.56, 3.26], [2.18, 8.04, 10.61], [9.18, 0.54, 4.15], [6.28, 5.59, 11.04], [6.94, 8.46, 0.58], [3.25, 6.26, 4.89]], "La": [[8.39, 3.64, 6.42], [6.15, 6.76, 7.77], [10.55, 5.39, 1.09], [10.45, 9.6, 1.43], [4.51, 3.71, 6.28], [0.94, 10.46, 8.82], [0.88, 3.39, 4.32], [3.66, 3.44, 1.11], [5.94, 10.82, 6.01], [6.69, 5.91, 3.34], [1.22, 10.43, 4.83], [4.72, 10.64, 10.43], [1.08, 6.04, 7.22], [9.34, 8.49, 6.14], [4.11, 9.08, 2.64]], "O": [[1.48, 1.62, 1.34], [10.99, 2.8, 10.79], [2.23, 6.6, 9.58], [6.26, 8.17, 3.66], [6.48, 4.68, 6.93], [8.01, 9.37, 1.69], [10.35, 7.47, 1.56], [7.0, 9.08, 10.14], [5.32, 9.06, 0.79], [2.79, 7.49, 6.09], [5.66, 0.14, 8.4], [1.48, 10.17, 2.34], [1.81, 5.07, 1.51], [3.56, 11.14, 1.16], [11.19, 7.23, 5.31], [4.82, 6.18, 10.17], [2.77, 6.94, 3.36], [1.89, 1.69, 9.95], [10.1, 2.37, 3.52], [6.78, 1.2, 0.56], [2.25, 4.95, 5.54], [7.76, 3.77, 4.14], [7.63, 9.29, 7.57], [0.72, 1.36, 5.72], [4.6, 1.92, 10.74], [10.46, 10.71, 3.65], [6.95, 6.73, 0.94], [10.95, 5.25, 3.39], [4.35, 5.58, 1.76], [4.91, 5.77, 4.91], [10.58, 4.76, 5.82], [3.32, 2.48, 7.84], [5.94, 10.77, 3.08], [1.05, 3.77, 8.51], [7.08, 1.63, 6.96], [7.33, 5.73, 9.67], [10.71, 1.54, 8.1], [6.91, 2.4, 9.47], [2.29, 9.88, 7.03], [0.46, 8.51, 10.57], [8.06, 10.31, 4.64], [8.14, 0.11, 9.08], [8.81, 6.53, 4.56], [10.1, 6.48, 9.94], [6.05, 3.89, 0.28], [9.34, 1.3, 5.77], [7.96, 1.42, 3.03], [3.09, 4.12, 10.01], [8.61, 6.64, 7.49], [2.7, 7.58, 0.94], [2.75, 0.76, 3.46], [9.5, 4.11, 8.6], [5.06, 1.99, 2.58], [4.87, 8.83, 7.15], [10.79, 10.55, 6.73], [4.69, 1.45, 5.19], [3.81, 5.49, 7.86], [2.81, 9.48, 9.89], [8.74, 3.95, 1.74], [3.74, 9.71, 4.97], [9.49, 9.19, 9.61], [0.1, 0.08, 10.99], [3.24, 3.23, 3.76], [11.21, 8.08, 8.06]], "Si": [[10.33, 5.97, 4.69], [8.02, 9.74, 9.07], [6.96, 1.11, 8.47], [3.45, 8.94, 6.4], [4.0, 1.81, 3.8], [2.86, 6.26, 1.88], [3.52, 5.62, 9.43], [2.4, 2.97, 9.01], [2.25, 0.26, 1.95], [0.69, 1.55, 11.12], [8.68, 3.0, 3.02], [10.58, 7.96, 9.54], [10.67, 0.93, 6.6], [6.14, 2.38, 10.89]]}}, "density": {"method": "The volume that VASP's r²SCAN+rVV10 gave after the learned potential's quench.", "known_error": "It was 4% from the measured density (root mean square) in 45 oxide glasses and dense films.", "g_per_cm3": 4.36}, "thermal_conductivity": {"method": "Calculated by the harmonic theory of Allen and Feldman, in r²SCAN+rVV10 without spin, by our plane-wave PAW DFT code. That relaxed the cell's atoms again at its volume, to 0.003 eV/Å, and found its force constants by perturbation theory, at 500 eV and Γ. They were interpolated to 4×4×4 wavevectors, with the long-ranged forces of the Born charges. A mode's diffusivity sums its couplings to the others by the heat flux, and we gave that sum's delta function a Gaussian's standard deviation of 1.2 meV, which is four spacings of the lower half of the modes. The modes have Bose–Einstein statistics, and the structure is frozen at every temperature. Anharmonicity, the long free paths of sound waves, any electrons' heat and a film's interfaces are left out.", "known_error": "It usually reads low, and it failed its check on films. For about 55 bulk oxide glasses at room temperature, it gave a median 0.8 of the measured value, and 0.65 to 1.1 for eight in ten. About a quarter of those were measured as diffusivities, which we multiplied by our own heat capacities. For 19 oxide and nitride films the median was 0.8 too, but that range was 0.5 to 1.6, and it predicted the changes between one laboratory's films no better than assuming none. In–Zn and In–Ga–Zn oxides read 0.45 to 0.75, and no oxide of Hf or Zr could be checked. Other temperatures are nearly unchecked, and the cold values can be much lower still, as Si₃N₄'s was at 100 K.", "at_300_k_w_per_m_k": 0.683, "along_x_y_and_z_at_300_k_w_per_m_k": [0.677, 0.689, 0.682], "by_temperature_w_per_m_k": {"100 K": 0.365, "150 K": 0.49, "200 K": 0.577, "250 K": 0.638, "300 K": 0.683, "400 K": 0.741, "500 K": 0.775, "600 K": 0.797}}, "dielectric_response": {"method": "Perturbation theory in r²SCAN+rVV10 by our DFT code, on a shifted 2×2×2 mesh, with the ions' part from the harmonic modes at Γ. One soft mode can dominate that part in a cell.", "known_error": "These weren't themselves checked against measurements. In 356 oxide cells both constants were a median 2% above those of a method in VASP, whose static constant erred by about 25% against measured oxides. That one was 1.6 to 1.8 times too high for five of nine films with much La or Zr, and only 0.4 to 0.6 of the four highest measured constants, those of Nb₂O₅, SrTa₂O₆, LaLuO₃ and a bismuth borate.", "electronic_dielectric_constant": 3.15, "static_dielectric_constant": 12.0, "mean_born_charges_e": {"Al": 2.73, "La": 3.98, "O": -1.99, "Si": 3.08}}, "run_times": ["r²SCAN+rVV10 relaxation, perturbation theory with a field and Allen–Feldman sums in our DFT code (102 atoms): 633 s on 16 vCPUs (AMD EPYC)."]}